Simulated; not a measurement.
{"formula": "LaNiGaN", "space_group": "P4/nmm", "property": "relaxed structure and formation energy", "method": {"name": "r²SCAN", "program": "dft", "known_error": "On compounds other than oxides and halides in our tests, it missed measured formation enthalpies by 0.06 eV per atom and volumes by 1.6% on average. Its competing phases and elements may have used any of our builds. Put on one zero, their energies agreed within 0.13 meV per atom in nine of ten, but about one magnetic run in fifty ended in another state."}, "notes": ["A learned potential took the relaxation's first steps, and DFT finished it. No distortion of lower symmetry was looked for, except any that an order of spins or orbitals brings, so the crystal may be unstable against one.", "The hull is built from a list of measured and predicted phases of these elements, in the same method. Most of those were relaxed by a learned potential and then loosely by DFT, which in a few left the potential's cell as it was.", "In our tests the cohesive energies of 22 transition metals missed by 0.4 eV per atom on average, and a compound carries its elements' errors in proportion.", "The states at the Fermi level are averaged over about 0.1 eV.", "Our list of phases has no other structure of this formula, so none was compared."], "values": {"formation_energy_eV_per_atom": -0.917, "energy_above_hull_meV_per_atom": 50, "cohesive_energy_eV_per_atom": 4.97, "band_gap_eV": 0.0, "states_at_fermi_level_per_eV_per_atom": 0.34, "unenhanced_sommerfeld_coefficient_mJ_per_K2_per_mol_of_atoms": 0.8, "density_g_per_cm3": 7.24, "volume_Å3_per_atom": 16.13, "magnetic_order": "none", "dimensions_of_bonding": 3, "is_polar": false, "nearest_neighbours_Å": {"Ga–N": 1.98, "Ni–Ga": 2.36, "La–N": 2.43}, "neighbours": {"La": "5 N (1 at 2.43 and 4 at 2.69 Å), 4 Ga at 3.21 Å, 4 Ni at 3.70 Å and 8 La (4 at 3.76 and 4 at 3.79 Å)", "Ni": "4 Ga at 2.36 Å and 4 Ni at 2.68 Å", "Ga": "1 N at 1.98 Å, 4 Ni at 2.36 Å and 4 La at 3.21 Å", "N": "1 Ga at 1.98 Å and 5 La (1 at 2.43 and 4 at 2.69 Å) [NGaLa₅ octahedron, uneven bonds, angles 86 to 94°]"}, "shortest_distances_of_other_pairs_Å": {"Ga–Ga": 3.79}, "lowest_mixture_of_other_formulas": [{"formula": "NiGa", "space_group": "P6/mmm", "share_of_atoms": 0.5, "formation_energy_eV_per_atom": -0.402, "structure_is_by_analogy": true}, {"formula": "LaN", "space_group": "I4mm", "share_of_atoms": 0.5, "formation_energy_eV_per_atom": -1.531, "structure_is_from": "our own calculations"}], "energy_above_that_mixture_meV_per_atom": 50}, "structure": {"origin_choice": 2, "cell": {"a": 3.787, "c": 8.998}, "sites": [["La", "2c", 0.25, 0.25, 0.3536], ["Ni", "2a", 0.75, 0.25, 0], ["Ga", "2c", 0.25, 0.25, 0.8434], ["N", "2c", 0.25, 0.25, 0.6237]], "relaxed_in": "r²SCAN", "before_relaxation": {"source": "a calculated one from the Alexandria database", "space_group": "P4/nmm", "origin_choice": 2, "cell": {"a": 3.798, "c": 9.083}, "sites": [["La", "2c", 0.25, 0.25, 0.3558], ["Ni", "2a", 0.75, 0.25, 0], ["Ga", "2c", 0.25, 0.25, 0.8408], ["N", "2c", 0.25, 0.25, 0.6213]]}}, "notes_on_the_results": {"notes": ["Through its 5 N, La shares edges with 8 La, and corners with 4 La (La–N–La 171°). That count leaves out Ni and Ga.", "The formation energy is relative to double hcp La, ferromagnetic fcc Ni, α-Ga and N₂ molecules.", "The NiGa in the mixture lies 41 meV per atom below a measured form, which is in space group Pm-3m (COD 1523760).", "The LaN in the mixture lies 12 meV per atom below a measured form, which is in space group Fm-3m (COD 1537959).", "No lower state came from starting with parallel or opposed spins."]}, "run_times": {"relaxation_and_ground_state": ["The learned potential PET-OMat, first guess at the structure, which DFT may not use (8 atoms): 9 s on 4 vCPUs (AMD EPYC).", "r²SCAN single point, 8 runs: from 9 s (8 atoms, 256 k-points, light settings) to 24 s (16 atoms, 128 k-points, spin-polarised, light settings) on 4 vCPUs, summing to 2.2 min.", "r²SCAN single point, 2 runs (16 atoms, 128 k-points, spin-polarised, light settings): 12 to 29 s each on 16 vCPUs (Intel Xeon).", "r²SCAN relaxation (8 atoms, 294 k-points, 6 steps): 23 s on 4 vCPUs (AMD EPYC).", "r²SCAN relaxation (8 atoms, 648 k-points, 4 steps): 17 s on 16 vCPUs (Intel Xeon).", "r²SCAN single point with band energies (8 atoms, 384 k-points, bands at 164 k-points): 27 s on 4 vCPUs (AMD EPYC).", "Together these used 28 vCPU-minutes."]}}